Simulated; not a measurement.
{"formula": "As2S3", "space_group": "R-3m", "property": "infrared spectrum", "method": {"name": "r²SCAN+rVV10, from the harmonic vibrations at Γ and the Born charges, with the response to a field in r²SCAN", "program": "dft", "known_error": "In our tests of r²SCAN on 200 measured infrared and Raman lines of 41 crystals, half of the frequencies were within 1.6% and nine in ten within 7%, soft ones worst, but no intensity was compared with a measurement."}, "notes": ["By symmetry, the optical modes are 2A1g + 2Eg, seen in Raman spectra alone; and 2A2u + 2Eu, seen in infrared spectra alone.", "Only a few kinds of bond are examined in naming a mode's motion, so it may also stretch others.", "The lines are at their harmonic, transverse frequencies, and a negative one is imaginary. Stability away from Γ wasn't calculated. Intensities are areas, averaged over directions and for a mole of the formula as it's written. A relative one has the largest as 100, and is null where symmetry forbids the line. Brackets give the direction of the field that is absorbed. Only the main shares of the kinetic energy are given."], "caution": "Some of these results are doubtful; see the notes after them.", "values": {"infrared_active_lines": 4, "strongest_line_cm-1": null, "as_calculated_for_the_unstable_structure": {"strongest_line_cm-1": null, "its_intensity_km_per_mol": null, "total_intensity_km_per_mol": 8421, "highest_polar_longitudinal_frequency_cm-1": 324, "lines": [{"frequency_cm-1": -45, "symmetry": "Eu (⊥ c)", "relative_intensity": 100, "raman_active": false, "kinetic_energy": "S 61%, As 39%", "motion": "stretches As–S"}, {"frequency_cm-1": 67, "symmetry": "Eg", "relative_intensity": null, "raman_active": true, "kinetic_energy": "As 90%"}, {"frequency_cm-1": 133, "symmetry": "A1g", "relative_intensity": null, "raman_active": true, "kinetic_energy": "As 66%, S 34%"}, {"frequency_cm-1": 210, "symmetry": "Eg", "relative_intensity": null, "raman_active": true, "kinetic_energy": "S 90%"}, {"frequency_cm-1": 240, "symmetry": "Eu (⊥ c)", "relative_intensity": 0, "raman_active": false, "kinetic_energy": "S 100%"}, {"frequency_cm-1": 263, "symmetry": "A2u (∥ c)", "relative_intensity": 2, "raman_active": false, "kinetic_energy": "S 95%", "motion": "stretches As–S"}, {"frequency_cm-1": 310, "symmetry": "A2u (∥ c)", "relative_intensity": 2, "raman_active": false, "kinetic_energy": "S 66%, As 34%"}, {"frequency_cm-1": 343, "symmetry": "A1g", "relative_intensity": null, "raman_active": true, "kinetic_energy": "S 66%, As 34%"}]}}, "structure": {"cell": {"a": 3.609, "c": 27.071}, "sites": [["As", "6c", 0, 0, 0.3955], ["S", "3a", 0, 0, 0], ["S", "6c", 0, 0, 0.2211]], "relaxed_in": "r²SCAN+rVV10", "starting_structure": "a calculated one from the Open Quantum Materials Database"}, "ground_state": {"method": "r²SCAN+rVV10", "program": "dft", "energy_above_hull_meV_per_atom": 100, "magnetic_order": "none"}, "notes_on_the_results": {"notes": ["The mode at 45i cm⁻¹ would give the strongest line if its frequency were real. No line or strength counts as a value, since the structure is unstable.", "The Born charges, as means over directions and each element's atoms, are 5.84 for As and −3.89 for S. A line's dipole needn't follow from the mean Born charges, since their principal values run from 1.87 to 7.82 for As and from −5.24 to −0.72 for S.", "An imaginary frequency means that in r²SCAN+rVV10 the crystal would distort along that vibration. Moving the atoms along the vibration at 45i cm⁻¹ would lower the space group to Cm or C2, or further, depending on how its components are combined.", "The remaining notes are on the crystal's structure and ground state.", "The crystal lies 100 meV per atom above another structure of this formula, a measured one (COD 9008211) in space group P2_1/c.", "At its size, the gap in r²SCAN+rVV10 is typically 20 to 40% too narrow, by our tests, and can be under half the real one."]}, "run_times": {"this_property": ["r²SCAN+rVV10 finite-difference Γ-point phonons with their ground state (5 atoms, 338 k-points): 18 s on 16 vCPUs (Intel Xeon).", "r²SCAN DFPT permittivity and Born charges with their ground state (5 atoms, 338 k-points, 800-point k-mesh for the density and further k-points of its own for the field's response): 18 s on 16 vCPUs (AMD EPYC).", "Together these used 9.6 vCPU-minutes."]}}